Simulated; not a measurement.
{"formula": "TlScMo2O8", "space_group": "P-3m1", "property": "band gap under pressure", "method": {"name": "r²SCAN, from cells of slightly less and more volume with the shape and atoms relaxed, at 0 K", "program": "dft", "known_error": "In our tests of r²SCAN on nine mostly stiff crystals without moments, the gap's dE/d ln V was on average 1.0 eV from the measured one and its dE/dP 7 meV per GPa, though a soft crystal's error per GPa can be many times that."}, "notes": ["The slopes leave out spin–orbit coupling, which can change them.", "The remaining notes are on the crystal's structure and ground state.", "A real form can lie above another if it is made at high pressure or temperature. DFT can also misrank two forms, as r²SCAN puts rutile above anatase, and hcp Co above bcc.", "In a wide-gap oxide of Ti, V, Nb, Ta, Mo or W, the gap in r²SCAN is typically 0 to 15% below the measured edge of absorption, by our tests."], "caution": "The crystal's structure or ground state is in some doubt; see the notes after the results.", "structure": {"cell": {"a": 5.815, "c": 7.42}, "sites": [["Tl", "1a", 0, 0, 0], ["Sc", "1b", 0, 0, 0.5], ["Mo", "2d", "1/3", "2/3", 0.2545], ["O", "2d", "1/3", "2/3", 0.0225], ["O", "6i", 0.1658, 0.8342, 0.3311]], "relaxed_in": "r²SCAN", "starting_structure": "a calculated one from the Materials Project"}, "values": {"gap_slope_with_pressure_meV_per_GPa": -207, "gap_slope_with_log_volume_eV": 6.92, "least_direct_gap_slope_with_log_volume_eV": 6.81, "hydrostatic_bulk_modulus_GPa": 33.4}, "ground_state": {"method": "r²SCAN", "program": "dft", "energy_above_hull_meV_per_atom": 7, "band_gap_eV": 3.93, "band_gap_with_spin_orbit_eV": 3.9, "magnetic_order": "none"}, "notes_on_the_results": {"notes": ["With 2% less and more volume (steps of 0.02 in ln V), and the shape and atoms relaxed, the pressure changes by +0.72 and −0.61 GPa, which is a bulk modulus of 33.4 GPa. Each 1% of volume changes a by 0.14% and c by 0.73%.", "The r²SCAN gap changes by −143 meV when squeezed and by +134 meV when stretched, so dE/d ln V is 6.92 eV and dE/dP is −207.1 meV per GPa.", "The least direct gap changes by −141 meV when squeezed and by +132 meV when stretched, so its dE/d ln V is 6.81 eV and its dE/dP is −203.9 meV per GPa.", "The remaining notes are on the crystal's structure and ground state.", "The crystal lies 7 meV per atom above another structure of this formula, one from the Materials Project in space group Pnma."]}, "run_times": {"this_property": ["r²SCAN relaxation in a fixed cell, 5 runs (12 atoms, 240 k-points): from 6 s (1 step) to 14 s (2 steps) on 16 vCPUs (AMD EPYC), summing to 54 s.", "r²SCAN single point with band energies, 3 runs (12 atoms, bands at 36 k-points): from 13 s (48 k-points) to 16 s (4×4×4 k-mesh) on 4 vCPUs (AMD EPYC), summing to 42 s.", "Together these used 17 vCPU-minutes."]}}